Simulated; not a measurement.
{"formula": "CrNp2S6", "space_group": "P2_1/c", "property": "band gap", "method": {"name": "HSE06, without phonons or spin–orbit coupling", "program": "dft", "known_error": "In our tests HSE06 left no gap in two magnets that are measured to have one of about 1 eV or more."}, "notes": ["The calculation keeps the crystal's symmetry, so it could miss a gap that needs orbitals or charges to order, or atoms to pair.", "The remaining notes are on the crystal's structure and ground state.", "A partly filled 5f shell has several states in r²SCAN, and a calculation can end in one that is up to 0.1 eV per atom above the lowest, with another gap and another ranking of the magnetic orders.", "The ground state's moments on neptunium are the spins alone, without the orbital moments that spin–orbit coupling brings. The real moments on neptunium, and their order, may be quite different, or they may vanish.", "r²SCAN puts the filled 5f levels of neptunium too high and the empty ones too low, which can close a gap, and then makes its magnetic order unreliable.", "Without a U, r²SCAN can turn an insulating sulfide or selenide with moments into a metal, as r²SCAN did GaV₄S₈ in our tests, though most such metals had no gap in HSE06 either.", "r²SCAN can give a metal moments that are too large, or that the real one lacks, and can choose the wrong order."], "values": {"band_gap_eV": 0.0}, "structure": {"cell": {"a": 6.15, "b": 7.066, "c": 10.351, "beta": 125.9}, "sites": [["Cr", "2a", 0, 0, 0], ["Np", "4e", 0.2823, 0.1219, 0.7488], ["S", "4e", 0.1335, 0.0323, 0.263], ["S", "4e", 0.2083, 0.6964, 0.0605], ["S", "4e", 0.385, 0.1663, 0.0588]], "relaxed_in": "r²SCAN", "starting_structure": "a calculated one from the Alexandria database"}, "ground_state": {"method": "r²SCAN", "program": "dft", "energy_above_hull_meV_per_atom": 81, "band_gap_eV": 0.0, "band_gap_with_spin_orbit_eV": 0.0, "magnetic_order": "ferromagnetic"}, "notes_on_the_results": {"notes": ["The valence and conduction bands overlap, by at least 0.59 eV.", "Neither spin has a gap at the Fermi level in HSE06."]}, "run_times": {"this_property": ["HSE06 single point with band energies, 4 runs (18 atoms, 54 k-points, bands at 11 k-points, spin-polarised): 13 to 21 min each on 32 vCPUs (Intel Xeon), summing to 72 min.", "PBEsol+U single point, 7 runs (18 atoms, 8 k-points, spin-polarised): 28 to 72 s each on 4 vCPUs (Intel Xeon), summing to 6.3 min.", "PBEsol+U search for the lowest filling of the orbitals (18 atoms, 8 k-points, spin-polarised, light settings): 4.9 min on 4 vCPUs (Intel Xeon).", "Together these used 39 vCPU-hours."]}}